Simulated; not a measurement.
{"formula": "LaRh3SnB", "space_group": "Cmcm", "property": "orbital make-up of the electronic states", "method": {"name": "r²SCAN, with Löwdin's projections of the states", "program": "our DFT code", "known_error": "In our tests on 61 crystals, our DFT code and VASP agreed within 0.05 eV on a centre and 1 point on a share nine times in ten, but another choice of orbitals often changes a share by 10 to 60% of itself, and typically moves a centre by 0.1 eV, or by 0.3 for an early metal's d and 0.7 for a metal's p."}, "notes": ["Our DFT code projects the states on free atoms' orbitals, made orthogonal by Löwdin's method, and our own script averages over energy, so counts and shares are approximate.", "A shell's centre is the mean energy of the middle 80% of its filled states, over all its element's atoms, and its marks are the means around their 10% and 90% points. Its count includes its share of the bonds, so a formally empty shell has one too.", "Energies are from the Fermi level, and states are counted down to −12 eV, or −17 for La 5d, Sn 5s, Sn 5p and B 2p. A shell may have gaps between its marks, so its centre is a mean and needn't be a level. Weight in a distant band can pull a mark far out, and the centre too.", "Densities of states are of both spins, and are converged to about 5%, except beside narrow peaks and in dips. Those at the Fermi level are averaged over about 0.1 eV, so beside a steep edge they take in its tail.", "The rest of the states lies in shells that aren't named, such as most elements' outer s, or in no orbital, as between the atoms. Most metals' empty p shells aren't projected on, so their neighbours' counts and shares take in part of that weight.", "The d shell of La is wide enough to take in part of the neighbours' states, so its weight in the filled states and at the Fermi level can be too high.", "The f shell of La is empty in the free atom, so its count is mixed in from other states, and its weight in the filled states and at the Fermi level depends much on the projection.", "These states are calculated without spin–orbit coupling, which would split Sn 5p."], "values": {"filled_shells": {"La 5d": {"electrons_per_atom": 1.9, "centre_eV": -2.43, "lower_mark_eV": -5.7, "upper_mark_eV": -0.7}, "La 4f": {"electrons_per_atom": 0.2, "centre_eV": -1.56, "lower_mark_eV": -3.3, "upper_mark_eV": -0.5}, "Rh 4d": {"electrons_per_atom": 8.3, "centre_eV": -2.61, "lower_mark_eV": -5.2, "upper_mark_eV": -1.1}, "Sn 5s": {"electrons_per_atom": 1.3, "centre_eV": -8.07, "lower_mark_eV": -9.1, "upper_mark_eV": -4.5}, "Sn 5p": {"electrons_per_atom": 2.6, "centre_eV": -3.14, "lower_mark_eV": -4.9, "upper_mark_eV": -1.0}, "B 2p": {"electrons_per_atom": 2.3, "centre_eV": -4.47, "lower_mark_eV": -5.7, "upper_mark_eV": -1.5}}, "states_at_the_fermi_level_per_eV_per_atom": 0.36, "mean_states_per_eV_per_atom_in_ranges_from_the_fermi_level": {"−1.5 to 0 eV": 0.78, "−0.3 to 0 eV": 0.37, "0 to 0.3 eV": 0.38, "0 to 1.5 eV": 0.48}, "shares_at_the_fermi_level_percent": {"Rh 4d": 40, "La 5d": 19, "Sn 5p": 16, "B 2p": 9, "La 4f": 3, "Sn 5s": 1, "the rest": 12}, "states_at_the_fermi_level_per_eV_per_atom_of_its_element": {"La 5d": 0.41, "La 4f": 0.06, "Rh 4d": 0.29, "Sn 5s": 0.018, "Sn 5p": 0.34, "B 2p": 0.19}}, "structure": {"cell": {"a": 5.896, "b": 12.789, "c": 5.891}, "sites": [["La", "4c", 0, 0.2478, 0.25], ["Rh", "4c", 0, 0.6827, 0.25], ["Rh", "8e", 0.2639, 0, 0], ["Sn", "4c", 0, 0.8826, 0.25], ["B", "4c", 0, 0.5219, 0.25]], "relaxed_in": "r²SCAN", "starting_structure": "a calculated one from the Alexandria database"}, "ground_state": {"method": "r²SCAN", "program": "our DFT code", "energy_above_hull_meV_per_atom": 86, "magnetic_order": "none"}, "notes_on_the_results": {"notes": ["Within 1.5 eV of the Fermi level the density of states, per eV and atom and averaged over about 0.1 eV, is highest (1.57) at −1.35 eV. Within 1.5 eV of the Fermi level it is lowest (0.22) at −0.55 eV."]}, "run_times": {"this_property": ["Our DFT code, r²SCAN single point with density of states (12 atoms, 294 k-points, 1,584-point k-mesh for the density of states): 24 s on 16 vCPUs (AMD EPYC)."]}}